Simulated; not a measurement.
{"formula": "Ga4GeSb2Te", "space_group": "I-42m", "property": "point defect", "of": {"defect": "Ge vacancy"}, "method": {"name": "HSE06 supercell at one k-point, with the atoms held where r²SCAN+rVV10 left them after a search in PBEsol, and corrected for its size", "program": "VASP 6.6.1, with our DFT code for the band gap and the permittivities, our DFT code for the step to the valence-band top, and pydefect 0.10.1 for the correction", "known_error": "Seven anion vacancies' levels were 0.5 eV from measured ones on average. Any check of this hybrid's levels against measurement, here or in the notes, used r²SCAN's step from the supercell's highest filled level to the valence-band top. None was repeated with the hybrid's own step, which is used here. That step is calculated in our DFT code, and is taken to be the same in VASP."}, "notes": ["Charges from +4 to −2 were calculated, in a supercell of 48 atoms whose images lie 11.3 Å apart. There, at one mean-value k-point, away from Γ, VASP relaxed 20 defect structures with PBEsol, and then, with r²SCAN+rVV10, the best at each charge that the defect held. A relaxation stops, often at its first step in the second functional, once it is predicted to gain under 4 meV more in the first or 8 meV in the second, and that gain is counted. One that runs out of steps may have up to 50 meV left. The size correction (after Kumagai and Oba) uses a static permittivity of 16.1 to 16.5 by axis.", "The remaining notes are on the crystal's structure and ground state.", "The ground state's two gaps alone don't show whether spin–orbit coupling has inverted the bands.", "Without spin–orbit coupling, a narrow gap in r²SCAN+rVV10 of a compound of Sb, Te, Hg or Tl can be too wide as well as too narrow.", "With spin–orbit coupling a gap in r²SCAN+rVV10 is usually too narrow, unless the bands are inverted, so it needn't be nearer the real one than the gap without."], "caution": "Some of these results are doubtful; see the notes after them.", "values": {"host_band_gap_eV": 0.91, "stable_charges": [0, -1, -2], "further_charges_may_be_stable": true, "transition_levels": [{"charges": "0/-1", "above_valence_band_eV": null, "below_conduction_band_eV": null}, {"charges": "-1/-2", "above_valence_band_eV": null, "below_conduction_band_eV": null}]}, "structure": {"cell": {"a": 6.022, "c": 12.047}, "sites": [["Ga", "8i", 0.228, 0.228, 0.1223], ["Ge", "2a", 0, 0, 0], ["Sb", "4d", 0, 0.5, 0.25], ["Te", "2b", 0, 0, 0.5]], "relaxed_in": "r²SCAN+rVV10", "starting_structure": "a calculated one, made by putting other elements into a structure from the Materials Project or the Crystallography Open Database and relaxing it with the learned potential PET-OMat"}, "ground_state": {"method": "r²SCAN+rVV10", "program": "our DFT code", "energy_above_hull_meV_per_atom": 5, "magnetic_order": "none"}, "notes_on_the_results": {"notes": ["VASP then ran HSE06 on four of the defect's structures and on the perfect cell, with the atoms held. Those are the states that were stable in r²SCAN or might become so, and the hybrid hasn't tested any other charge. The valence-band top is the perfect cell's highest level, moved by HSE06's own step from its k-point to the true top, and the gap of 0.9 eV is HSE06's by our DFT code. These values leave out spin–orbit coupling, which narrows the ground state's gap by 0.19 eV. The step from the perfect cell's highest filled level to the valence-band top is 0.52 eV, by two HSE06 runs in our DFT code on r²SCAN+rVV10's structures: the perfect supercell at its one k-point, and the crystal's own cell on a k-mesh. Having only one k-point shifts that level, usually downwards through the exact exchange, and counting the step from it cancels that error.", "A carrier is widely spread in the hybrid. In so small a cell its exchange with itself and the size correction then make its level too deep, so that isn't settled. In our tests such acceptors came out 0.15 to 0.35 eV deeper than measured.", "As the Fermi level rises through the gap, the defect's charge goes from 0 to −1, then −2. (0/−1) isn't settled: at a charge of 0, a further hole may well be held like the one before it, but this method can't show by how much. (−1/−2) isn't settled, and came out 0.23 eV above the valence-band top and 0.68 eV below the conduction-band bottom. It isn't known whether the defect can turn positive.", "Counting from the valence-band top, the study from r²SCAN+rVV10's energies, in the same gap, has (0/−1) not settled; (−1/−2) at 0.08 eV.", "At a charge of −1, with one unpaired electron and 51% of the atoms' spin on two Sb, one Ga atom nearby moves 2.7 Å, into the empty site, and then has 3 Ga at 2.43 Å. At a charge of −2, one Ga atom nearby moves 2.7 Å, into the empty site, and then has 3 Ga at 2.43 Å.", "At a charge of −1 a carrier has a wide orbital, which in so small a cell gains up to 0.10 eV too much by exchange with itself, so it may be bound that much less.", "These further numbers aren't settled. Another state at a charge of 0 isn't counted, since a carrier has a wide orbital, which in so small a cell gains too much by exchange with itself. If it is counted, then by HSE06's own states, at 0, −1 and −2, (0/−1) lies 0.04 eV inside the valence band. The energy of so spread a hole depends on the cell. At its one k-point, the perfect crystal's highest filled level lies 0.52 eV below the valence-band top, and the hole gains up to 0.10 eV by exchange with itself.", "At a charge of −1 and −2 it has in effect become Ga on Ge's site beside a vacancy of Ga. No barrier to that change was calculated, so a plain vacancy may persist, with other levels. Only the nearest neighbours are listed, so longer bonds may be left out."]}, "run_times": {"this_property": ["Our DFT code, r²SCAN single point, 2 runs (8 atoms): 8 s (75 k-points) and 9 s (200 k-points) on 4 vCPUs (Intel Xeon).", "Our DFT code, r²SCAN single point with band energies, 3 runs (8 atoms, 5×5×5 k-mesh): from 9 s (bands at 4 k-points) to 20 s (bands at 70 k-points) on 4 vCPUs (Intel Xeon), summing to 39 s.", "Our DFT code, HSE06 single point with band energies (8 atoms, 75 k-points, bands at 1 k-point): 53 s on 16 vCPUs (AMD EPYC).", "Our DFT code, r²SCAN DFPT Γ-point phonons, permittivity and Born charges with their ground state (8 atoms, 200 k-points, further k-points of its own for the field's response): 2.4 min on 16 vCPUs (Intel Xeon).", "pydefect, finite-size charge corrections, 22 runs: 2 to 3 s each on 4 vCPUs, summing to 48 s.", "Our DFT code, HSE06 single point of the perfect supercell for the step to the valence-band top (48 atoms, 1 k-point): 10 s on 16 vCPUs (Intel Xeon).", "Our DFT code, HSE06 single point with band edges for the step to the valence-band top (8 atoms, 100 k-points): 18 s on 16 vCPUs (Intel Xeon).", "Its runs, timed or not, include those on the perfect crystal, and the semilocal search for the defect's structures."]}}